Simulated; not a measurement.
{"step": "SiF2CH3* → CH3* + SiF2*", "face": "Ru(0001)", "about": "Part of a network of reactions for the thermal atomic layer deposition of Ru on itself. The slab was cut from the crystal at rev-vdW-DF2's lattice (a = 2.711, c = 4.276 Å), and is 6.4 Å thick, with its lowest 50% of atoms held. In rev-vdW-DF2's tests of this slab with Cl, CO and an adatom, a finer k-mesh than the energies' moved an energy of adsorption by up to 0.01 eV (0.5%), a wider cell (where the site was the same) by 0.01 eV (0.6%), and more held layers by 0.07 eV (3.3%), where the percentages are of those energies' mean size.", "method": "Plane-wave PAW DFT in our DFT code. rev-vdW-DF2 made the structures and vibrations, from starts that learned potentials proposed, and r²SCAN+rVV10, optB88-vdW and RPBE are single points on those structures. optB88-vdW is close kin to rev-vdW-DF2, so their agreement shows little, and RPBE has no dispersion, so it binds large fragments too weakly. A star marks what is adsorbed. Each fragment is alone in its cell on a clean face, where a film that grows is crowded and rough. Energies are electronic, with no zero-point energy unless they say so. The slab is Ru64, with its lowest 32 atoms held, in a cell of 1.02 nm² by 25 Å, with a dipole correction. Its k-mesh is 2×2 shifted for structures and 3×3 shifted for energies, which are extrapolated from a Gaussian smearing of 0.2 eV. Each energy had a search for lower electronic states. rev-vdW-DF2's also tested for a magnet, and the other methods have spin only where it found one. Wavenumbers are with the slab held still, so by the reduced mass the stretch of a bond to one of its atoms is too low, by up to about half where that atom is much the lighter. Reactants and products are each at their lowest found, and apart, from runs that aren't among those timed here. Atoms count as bonded within 1.22 times the sum of their covalent radii plus 0.1 Å, and hollows of different stacking aren't told apart.", "search": "The learned potential PET-MAD began 18 scans and 40 guesses with the bonds half made, and refined the lowest, which it also tried at 24 other places. Another learned potential climbed from 32 copies of the lowest tops. DFT tried 4 of the lowest paths, and a lower one may exist. Moves between sites and conformers are taken to be faster than the step. One calculator jumped between all these structures, which is the likely cause of any warning on its trajectory's energy.", "known_errors": ["Against 15 barriers of small molecules on Ru, Rh, Ir and NiAl, derived from measurements (three are those of functionals that match molecular beams, one of them RPBE), the mean absolute error was 0.41 eV (46% of the mean size) in rev-vdW-DF2, 0.50 (55%) in r²SCAN+rVV10, 0.35 (39%) in optB88-vdW and 0.16 (18%) in RPBE. On average rev-vdW-DF2 put the 7 from the gas 0.56 eV (77%) too low, the 5 splittings on the surface 0.29 eV (31%) too low and the 3 recombinations 0.28 eV (22%) too high. In rev-vdW-DF2, 29 differences between them of over 0.2 eV (0.87 on average) were 58% off, and 86% had the right sign. So rev-vdW-DF2 missed our pass mark (0.2 eV and 25%, with differences under 50% off and 85% right in sign). RPBE met it. Trends between faces are barely tested. No measured case had a halogen, a precursor or a large ligand, or was on Mo or a silicide.", "A random 162 steps were searched again on PET-MAD alone, about three times as hard and from another seed. In rev-vdW-DF2 its top was over 0.1 eV lower (about 14% of a typical barrier) in 24, and that much higher in 11. Only 10 of the lower ones were converged saddles that lead to the products, and those were at most 0.5 eV lower.", "As a test of the program alone, VASP made r²SCAN+rVV10 single points on the same structures for 1099 steps of smaller fragments without spin. Its barriers differed from our DFT code's by a mean 0.004 eV (0.6% of their mean size), and by at most 0.03."], "outcome": "The top is a saddle that was converged on DFT's forces, with a negative curvature along its mode. DFT relaxations from its two sides gave the structures before and after it. Those could stop at 0.05 eV/Å, so either may be a shelf and no true minimum.", "top_above_the_reactants_eV": {"rev-vdW-DF2": 0.27, "r²SCAN+rVV10": 0.27, "optB88-vdW": 0.36, "RPBE": 0.41, "range": "0.14 eV, 43% of their mean size (0.09 eV without RPBE)"}, "reaction_energy_eV": {"rev-vdW-DF2": -0.36, "r²SCAN+rVV10": -0.35, "optB88-vdW": -0.19, "RPBE": -0.14, "range": "0.22 eV, 85% of their mean size (0.17 eV without RPBE)", "signs": "agree"}, "rates": {"about": "By transition-state theory, at kT/h over the highest in free energy of the top and the two sides, with no tunnelling, diffusion or count of equivalent paths. Where two fragments meet, a constant is per site, and is to be multiplied by both coverages. The adsorbate's atoms vibrate harmonically on a rigid slab, with imaginary modes and those under 50 cm⁻¹ raised to that, which understates the entropy of what is loosely bound.", "°C": [200, 300, 400], "forward": {"rev-vdW-DF2_zero_point_change_to_the_top_eV": -0.03, "rev-vdW-DF2_prefactor_over_the_top_at_300_°C_per_s": "1.3e+12", "log10_rate_constant_per_s": {"rev-vdW-DF2": [9.5, 10.0, 10.3], "r²SCAN+rVV10": [9.6, 10.1, 10.4], "optB88-vdW": [8.6, 9.3, 9.7], "RPBE": [8.1, 8.8, 9.3], "range": [1.5, 1.3, 1.1], "range_without_RPBE": [1.0, 0.8, 0.7]}}, "backward": {"rev-vdW-DF2_zero_point_change_to_the_top_eV": 0.05, "rev-vdW-DF2_prefactor_over_the_top_at_300_°C_per_s": "3.4e+12", "log10_rate_constant_per_s": {"rev-vdW-DF2": [5.2, 6.5, 7.4], "r²SCAN+rVV10": [5.4, 6.6, 7.5], "optB88-vdW": [6.1, 7.2, 8.0], "RPBE": [6.1, 7.2, 8.0], "range": [0.9, 0.7, 0.6], "range_without_RPBE": [0.9, 0.7, 0.6]}}}, "in_rev-vdW-DF2": {"apart": {"SiF2CH3*": "Si to 3 Ru", "CH3*": "C to 3 Ru", "SiF2*": "Si to 3 Ru"}, "along_the_path": {"before": {"eV_against_the_top_on_the_structures_mesh": -0.21, "parting_C1–Si5_Å": 1.89, "bonded": "Si to 3 Ru; F to 1 Ru"}, "top": {"eV_against_the_top_on_the_structures_mesh": 0.0, "parting_C1–Si5_Å": 2.17, "bonded": "C to 1 Ru; Si to 3 Ru"}, "after": {"eV_against_the_top_on_the_structures_mesh": -0.47, "parting_C1–Si5_Å": 3.11, "bonded": "C to 3 Ru; H to 1 Ru (×2); Si to 3 Ru"}}, "at_the_top": {"bonds_to_the_slab_Å": {"C1–Ru(s)": [2.31], "Si5–Ru(s)": [2.38, 2.42, 2.94]}, "own_bonds_Å": {"C1–H2": 1.1, "C1–H3": 1.11, "C1–H4": 1.11, "C1–Si5": 2.17, "Si5–F6": 1.61, "Si5–F7": 1.63}, "bader_charge_e": -0.0, "bader_charges_e": {"C1": -0.49, "H2": 0.04, "H3": 0.02, "H4": 0.06, "Si5": 2.08, "F6": -0.86, "F7": -0.86}, "work_function_eV": {"clean": 5.3, "with_it": 5.38}, "d_band_centre_of_the_bonded_atoms_when_clean_eV": -1.46, "largest_move_of_a_slab_atom_Å": 0.14, "wavenumbers_cm-1": "101i 34 88 135 155 182 199 247 279 376 386 619 721 770 824 1205 1362 1381 2837 2913 3021", "structure_Å": "C1 0.00 0.00 2.35; H2 -0.11 -1.05 2.63; H3 -0.99 0.45 2.15; H4 0.31 0.56 3.26; Si5 2.11 0.39 2.00; F6 2.51 -0.64 3.19; F7 2.18 1.83 2.77; Ru(s) 0.60 0.15 0.13; Ru(s) 2.01 2.55 0.02; Ru(s) 3.40 0.16 0.02"}}, "run_times": ["a search for a fragment's poses with the learned potential PET-MAD (71 atoms): 355 s on 16 vCPUs (AMD EPYC).", "a search for a step's saddles with the learned potential PET-MAD (71 atoms): 1,000 s on 16 vCPUs (AMD EPYC).", "rev-vdW-DF2 search for a saddle and its ends in our DFT code, with the learned potential PET-MAD choosing the steps, 2 runs (71 atoms): 438 to 1,706 s each on 16 vCPUs (AMD EPYC, Intel Xeon).", "rev-vdW-DF2 relaxation of a slab in our DFT code (64 atoms): 29 s on 16 vCPUs (AMD EPYC).", "rev-vdW-DF2 single point on a slab in our DFT code, with a search for lower electronic states, 3 runs (64 to 71 atoms): 18 to 336 s each on 16 vCPUs (AMD EPYC, Intel Xeon).", "r²SCAN+rVV10 single point on a slab in our DFT code, with a search for lower electronic states, 2 runs (64 to 71 atoms): 115 to 246 s each on 16 vCPUs (AMD EPYC, Intel Xeon).", "optB88-vdW single point on a slab in our DFT code, with a search for lower electronic states, 2 runs (64 to 71 atoms): 35 to 82 s each on 16 vCPUs (AMD EPYC, Intel Xeon).", "RPBE single point on a slab in our DFT code, with a search for lower electronic states, 2 runs (64 to 71 atoms): 31 to 53 s each on 16 vCPUs (AMD EPYC).", "searches for saddles and their ends with a learned potential, and not DFT (71 atoms): 34 s on one shared H100.", "rev-vdW-DF2 force constants of an adsorbate by finite differences in our DFT code, 2 runs (71 atoms): 431 to 803 s each on 16 vCPUs (AMD EPYC, Intel Xeon)."]}